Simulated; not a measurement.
{"formula": "K2TiO3", "space_group": "Cmcm", "property": "spin–orbit splittings at the band edges", "method": {"name": "r²SCAN with spin–orbit coupling", "program": "dft", "known_error": "In our tests on 11 semiconductors with no atom heavier than tellurium, r²SCAN's split-off energies were typically 5% under the measured ones (in Carrier and Wei, arXiv:cond-mat/0403409), while its gaps are usually too narrow, and its spin splittings have had only one test against measurement (Sakano et al., arXiv:1205.3005)."}, "notes": ["The bands, and so the gap, were made self-consistent with spin–orbit coupling, with no atom moved.", "The crystal has an inversion, which with time reversal keeps every level twofold, so no band's spins are split.", "Coordinates of k are in the reciprocal axes of the conventional cell.", "The remaining notes are on the crystal's structure and ground state.", "In a wide-gap oxide of Ti, V, Nb, Ta, Mo or W, the gap in r²SCAN is typically 0 to 15% below the measured edge of absorption, by our tests."], "values": {"r²SCAN_gap_without_the_coupling_eV": 3.98, "r²SCAN_gap_with_the_coupling_eV": 3.98, "valence_top_at": "zone-boundary point k = (1, 0, 0)", "conduction_bottom_at": "zone-boundary point k = (1, 0, 0)", "valence_spin_splitting_meV": 0, "valence_spin_splitting_coefficient_α_eV_Å": 0, "conduction_spin_splitting_meV": 0, "conduction_spin_splitting_coefficient_α_eV_Å": 0}, "structure": {"cell": {"a": 10.029, "b": 6.955, "c": 5.446}, "sites": [["K", "8g", 0.1624, 0.1482, 0.25], ["Ti", "4c", 0, 0.5852, 0.25], ["O", "4c", 0, 0.8379, 0.25], ["O", "8e", 0.3737, 0, 0]], "relaxed_in": "r²SCAN", "starting_structure": "a calculated one from the Materials Project"}, "ground_state": {"method": "r²SCAN", "program": "dft", "energy_above_hull_meV_per_atom": 0, "magnetic_order": "none"}, "notes_on_the_results": {"notes": ["Without the coupling, neither edge is a threefold level that lies clear of the other bands, so no split-off energy is given."]}, "run_times": {"this_property": ["r²SCAN+SOC single point with band energies (12 atoms, 75 k-points, with a search for the band edges over many further k-points): 12 s on 16 vCPUs (AMD EPYC)."]}}